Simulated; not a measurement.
{"material": "amorphous SiO₂/largely crystalline HfO₂ with an oxide layer of 75% Ge and 25% Pr", "family": "dipole layers between amorphous silica and largely crystalline hafnia", "design": {"dopant": "Ge", "codopant": "Pr", "share": 25}, "added_cations_1e14_per_cm2": {"Ge": 5.44, "Pr": 1.81}, "method": "Learned potentials made this structure. NEP89 quenched the two films, and PET-MAD relaxed them, and then, with every mass set to 25 u, melted the middle of the stack at 5000 K, held it at 3200 K for 4.5 ps, cooled it to 1400 K in 9 ps and then to 100 K, and relaxed it. r²SCAN in our DFT code at 500 eV (PAW, Γ point, dipole correction) then relaxed it for up to 12 steps, towards 0.12 eV/Å. Atoms tagged 0 stayed where the potentials put them, and those tagged 2 moved as one body. The undoped stacks' and crystalline oxides' values were calculated beforehand in our DFT code, with the same PAW files. A threshold shift is the vacuum step of a blank, which is the same stack with a layer of HfO₂, less this stack's. The learned potential is poor for open 4f shells, so it melted La in place of Pr, and only the DFT relaxation tells the two apart. There Pr is trivalent, with its 4f electrons held in the core, so their levels are left out of the gap.", "check_against_measurements": "This method missed its check: for six elements, differences between mean shifts were 0.32 V off, where 0.25 was allowed and predicting no change gives 0.44. That supports a large change's direction, and not its size. The other quantities are unchecked. No measured shift was compared for Ge. No measured shift was compared for Pr.", "limits": "There is no silicon channel, gate metal or fixed charge, and the layer was put at the interface by hand. The potentials have no explicit long-range electrostatics. PET-MAD's energies favour large dipoles more than r²SCAN's do, so it probably exaggerates differences between layers. The slab's free faces can set its gap. The melt's height is fixed by an assumed volume for each oxide, which the added thickness mostly repeats.", "note": "This is one small glass. Its step scatters from glass to glass by 0.6 to 1.2 V, depending on the layer, so only the mean of many is a prediction. A state's shares are as our DFT code divides it among the atoms, and another division would give other shares.", "caution": "Some of these results are doubtful; see the notes after them.", "zero_of_the_shifts": "The blank only adds HfO₂ to HfO₂, which should shift nothing, yet its vacuum step lies 0.26 ± 0.05 V from that of the stack with no layer, for an unknown cause. So the zero of these shifts is unsure by about that much, and those from the blank were mostly more negative than the measured ones. This layer's mean shift is negative from the blank and positive from the stack with no layer, so the calculation doesn't show which way it moves a threshold.", "threshold_shift_of_all_cells_V": {"mean": -0.194, "standard_error": 0.071, "cells": 126, "mean_from_the_stack_with_no_layer": 0.079}, "r2SCAN": {"vacuum_step_hafnia_less_silica_eV": -2.409, "slab_gap_eV": 3.38, "highest_filled_state_shares": {"Si": 0.05, "O": 0.94, "Hf": 0.0, "Ge": 0.0, "Pr": 0.01}, "lowest_empty_state_shares": {"Si": 0.02, "O": 0.53, "Hf": 0.24, "Ge": 0.2, "Pr": 0.01}, "threshold_shift_V": 0.782, "largest_force_left_eV_per_angstrom": 0.072, "dopants": {"Ge": {"effective_coordination_number": 3.96, "oxygen_bond_angstrom": 1.769, "share_of_its_oxygens_on_Si": 0.35, "share_of_its_oxygens_on_Hf": 0.61}, "Pr": {"effective_coordination_number": 4.21, "oxygen_bond_angstrom": 2.319, "share_of_its_oxygens_on_Si": 0.67, "share_of_its_oxygens_on_Hf": 0.33}}, "Si_O_Si_bridges": 38, "oxygens_on_one_Si": 20, "O_O_bonds": 0}, "structure_from_the_learned_potentials": {"cell_angstrom": [10.5, 10.5, 29.0], "elements": "Si Si O O Si O O Si O Si Si Si O O O O Si Si O O O O Si O O O O O Si O Si O O O O O Si O Si O Si O O O O O O O O O Si O Si Si Si Si O Si O O O O O Si Si O O O O O O Si O O O O O O Hf O O O O O Hf O O Hf O Hf O O Hf O O O Hf Hf O Hf Hf O O Hf O O O O Hf Hf O Hf Hf Hf O O O O Hf O O O O O O O Hf O Hf Hf O O Hf O O O O Hf Hf Hf O Hf O O O Ge O O Ge O Ge O Pr O O Ge O O O Ge Ge O Pr O O O O", "tags": "10011110111001011101001010100101101010011100011111101000111000010011101011221221211222222111112112122221121222212121111222111111212221212121112211111111111111111111111", "positions_angstrom": [[6.307, 7.927, 15.237], [10.06, 7.42, 6.197], [2.42, 7.739, 7.335], [3.815, 8.144, 9.68], [1.37, 8.11, 14.484], [0.878, 3.432, 9.524], [8.546, 6.302, 9.408], [6.4, 3.985, 6.743], [5.403, 10.11, 10.363], [5.937, 2.636, 13.021], [1.606, 0.779, 14.953], [7.18, 6.887, 5.891], [9.618, 8.591, 7.249], [5.031, 2.513, 11.757], [2.889, 2.609, 8.26], [0.647, 7.846, 11.149], [10.328, 3.747, 10.74], [7.873, 4.777, 9.391], [6.654, 5.325, 5.801], [0.262, 5.194, 11.476], [2.307, 5.9, 5.54], [6.117, 7.909, 5.16], [6.661, 0.362, 14.797], [0.992, 3.598, 6.734], [4.114, 4.327, 9.861], [8.722, 7.001, 5.331], [8.912, 3.719, 9.989], [6.251, 1.048, 8.307], [8.091, 9.01, 7.614], [6.302, 7.814, 10.958], [3.432, 8.661, 8.186], [1.74, 10.48, 10.64], [9.875, 10.102, 11.853], [0.709, 1.144, 8.181], [6.797, 5.098, 10.609], [4.889, 4.062, 7.313], [10.412, 6.715, 12.036], [2.571, 5.163, 8.014], [4.986, 8.916, 5.785], [5.518, 3.902, 13.995], [1.422, 10.461, 9.002], [0.192, 9.421, 9.247], [0.806, 8.001, 5.293], [0.138, 6.085, 6.958], [6.625, 2.439, 6.162], [4.226, 8.465, 12.264], [7.583, 1.034, 10.781], [8.943, 5.538, 14.96], [2.7, 1.745, 14.284], [10.299, 2.593, 11.86], [4.084, 7.188, 13.287], [2.778, 10.134, 8.178], [0.431, 9.432, 10.87], [1.266, 2.675, 8.068], [3.678, 4.028, 8.38], [6.469, 0.862, 6.682], [1.362, 9.734, 14.371], [4.904, 8.634, 10.803], [5.545, 6.983, 14.132], [7.447, 4.266, 7.943], [7.717, 10.283, 6.626], [4.834, 8.659, 7.391], [3.55, 8.438, 5.098], [6.743, 0.225, 9.659], [1.484, 5.181, 6.788], [7.299, 7.582, 7.376], [2.929, 7.661, 14.383], [7.724, 9.515, 9.108], [8.02, 0.38, 13.954], [5.354, 0.035, 5.758], [5.966, 9.403, 14.745], [2.321, 7.546, 5.721], [7.774, 0.762, 20.107], [10.34, 9.566, 18.083], [3.646, 4.284, 23.85], [6.091, 7.778, 23.898], [7.259, 6.211, 18.476], [6.41, 6.027, 22.086], [7.527, 0.779, 22.366], [2.266, 9.504, 18.515], [3.69, 6.023, 21.89], [6.58, 0.772, 16.372], [10.292, 0.79, 20.03], [8.944, 9.526, 21.889], [7.528, 4.278, 22.372], [8.898, 7.779, 23.847], [3.644, 0.779, 23.841], [2.279, 7.776, 22.368], [6.086, 0.774, 23.891], [1.087, 7.826, 18.094], [2.5, 4.218, 20.314], [5.007, 4.244, 20.092], [9.153, 9.53, 19.721], [6.373, 4.403, 16.466], [8.892, 0.781, 23.842], [5.029, 2.571, 18.105], [1.194, 0.705, 18.456], [10.192, 6.026, 23.475], [4.977, 0.469, 19.492], [2.279, 4.278, 22.372], [4.944, 9.524, 23.47], [6.409, 2.529, 22.084], [1.164, 9.527, 22.088], [6.307, 4.305, 18.511], [0.603, 3.998, 16.523], [6.09, 4.274, 23.902], [0.486, 7.13, 13.511], [8.938, 2.532, 21.89], [4.941, 6.025, 23.478], [2.276, 0.778, 22.37], [3.689, 2.534, 21.891], [9.029, 6.089, 19.677], [7.531, 7.776, 22.371], [3.767, 2.588, 19.764], [1.16, 6.026, 22.081], [7.562, 2.916, 13.019], [7.774, 7.813, 20.239], [2.569, 7.672, 20.243], [9.075, 2.473, 19.727], [8.896, 4.284, 23.848], [3.692, 9.524, 21.885], [1.159, 2.527, 22.08], [2.187, 2.747, 18.358], [5.562, 7.509, 16.656], [3.534, 5.144, 15.671], [10.213, 4.252, 19.316], [6.526, 0.93, 18.322], [7.576, 2.653, 18.394], [10.191, 9.526, 23.477], [3.524, 5.889, 19.8], [0.841, 7.774, 23.898], [0.835, 0.778, 23.899], [4.941, 2.527, 23.476], [4.564, 5.565, 18.106], [0.839, 4.274, 23.898], [7.85, 4.345, 20.206], [3.648, 7.777, 23.84], [3.698, 9.465, 19.838], [10.19, 2.527, 23.474], [7.445, 4.225, 14.842], [7.91, 7.879, 15.586], [8.819, 1.24, 12.312], [6.415, 9.525, 22.078], [8.938, 6.029, 21.889], [0.472, 7.737, 15.882], [9.33, 6.885, 15.954], [2.871, 7.624, 17.125], [1.791, 5.779, 18.468], [6.598, 7.836, 18.759], [2.545, 0.856, 20.204], [10.091, 2.564, 16.168], [0.12, 1.521, 14.866], [4.108, 2.961, 15.741], [5.625, 1.406, 14.093], [7.364, 9.375, 18.33], [1.118, 4.182, 18.217], [8.773, 6.882, 12.121], [8.483, 2.849, 15.684], [5.028, 7.902, 19.49], [4.03, 6.455, 16.647], [7.569, 6.692, 10.853], [10.059, 1.911, 17.82], [3.225, 3.832, 11.742], [10.302, 7.71, 19.863], [1.91, 0.762, 16.552], [9.707, 6.63, 17.67], [3.663, 5.859, 12.548]]}, "structure_after_r2SCAN": {"cell_angstrom": [10.5, 10.5, 29.0], "elements": "Si Si O O Si O O Si O Si Si Si O O O O Si Si O O O O Si O O O O O Si O Si O O O O O Si O Si O Si O O O O O O O O O Si O Si Si Si Si O Si O O O O O Si Si O O O O O O Si O O O O O O Hf O O O O O Hf O O Hf O Hf O O Hf O O O Hf Hf O Hf Hf O O Hf O O O O Hf Hf O Hf Hf Hf O O O O Hf O O O O O O O Hf O Hf Hf O O Hf O O O O Hf Hf Hf O Hf O O O Ge O O Ge O Ge O Pr O O Ge O O O Ge Ge O Pr O O O O", "tags": "10011110111001011101001010100101101010011100011111101000111000010011101011221221211222222111112112122221121222212121111222111111212221212121112211111111111111111111111", "positions_angstrom": [[6.13, 7.614, 15.14], [10.06, 7.42, 6.197], [2.42, 7.739, 7.335], [3.767, 8.109, 9.674], [1.246, 7.79, 14.42], [0.956, 3.344, 9.597], [8.547, 6.257, 9.376], [6.4, 3.985, 6.743], [5.394, 10.017, 10.365], [5.711, 2.299, 12.753], [1.312, 0.437, 14.742], [7.18, 6.887, 5.891], [9.618, 8.591, 7.249], [4.842, 2.187, 11.467], [2.889, 2.609, 8.26], [0.721, 7.806, 11.196], [10.287, 3.64, 10.706], [7.908, 4.722, 9.382], [6.654, 5.325, 5.801], [0.185, 5.11, 11.368], [2.307, 5.9, 5.54], [6.117, 7.909, 5.16], [6.418, 0.05, 14.593], [0.992, 3.598, 6.734], [4.159, 4.358, 9.838], [8.722, 7.001, 5.331], [8.963, 3.608, 9.817], [6.251, 1.048, 8.307], [8.091, 9.01, 7.614], [6.237, 7.683, 10.909], [3.432, 8.661, 8.186], [1.73, 10.48, 10.642], [9.863, 10.018, 11.811], [0.709, 1.144, 8.181], [6.915, 4.991, 10.679], [4.889, 4.062, 7.313], [10.4, 6.621, 11.933], [2.571, 5.163, 8.014], [4.986, 8.916, 5.785], [5.179, 3.556, 13.698], [1.421, 10.452, 8.998], [0.236, 9.358, 9.238], [0.806, 8.001, 5.293], [0.138, 6.085, 6.958], [6.625, 2.439, 6.162], [4.18, 8.321, 12.258], [7.56, 0.954, 10.785], [8.631, 5.257, 14.732], [2.447, 1.389, 14.151], [10.168, 2.532, 11.858], [3.948, 6.996, 13.197], [2.778, 10.134, 8.178], [0.468, 9.379, 10.861], [1.266, 2.675, 8.068], [3.678, 4.028, 8.38], [6.469, 0.862, 6.682], [1.142, 9.387, 14.178], [4.866, 8.545, 10.796], [5.388, 6.643, 14.05], [7.447, 4.266, 7.943], [7.717, 10.283, 6.626], [4.834, 8.659, 7.391], [3.55, 8.438, 5.098], [6.707, 0.18, 9.648], [1.484, 5.181, 6.788], [7.299, 7.582, 7.376], [2.848, 7.435, 14.394], [7.711, 9.487, 9.109], [7.819, 0.087, 13.841], [5.354, 0.035, 5.758], [5.765, 9.068, 14.616], [2.321, 7.546, 5.721], [7.362, 0.308, 19.876], [9.955, 9.087, 17.906], [3.24, 3.82, 23.598], [5.685, 7.314, 23.646], [6.919, 5.742, 18.215], [6.005, 5.562, 21.834], [7.122, 0.314, 22.114], [1.895, 9.097, 18.27], [3.284, 5.559, 21.638], [6.222, 0.498, 16.147], [9.872, 0.353, 19.8], [8.539, 9.062, 21.637], [7.122, 3.814, 22.12], [8.493, 7.315, 23.594], [3.239, 0.315, 23.589], [1.874, 7.312, 22.115], [5.68, 0.31, 23.639], [0.775, 7.375, 18.001], [2.126, 3.778, 20.07], [4.624, 3.776, 19.856], [8.725, 9.065, 19.484], [6.025, 3.95, 16.224], [8.487, 0.316, 23.59], [4.634, 2.129, 17.856], [0.776, 0.256, 18.237], [9.787, 5.562, 23.223], [4.561, 0.024, 19.239], [1.874, 3.814, 22.12], [4.538, 9.06, 23.217], [6.004, 2.064, 21.831], [0.759, 9.063, 21.836], [5.948, 3.843, 18.287], [0.252, 3.585, 16.308], [5.684, 3.809, 23.649], [0.454, 6.768, 13.45], [8.532, 2.068, 21.637], [4.536, 5.561, 23.225], [1.87, 0.314, 22.118], [3.283, 2.07, 21.639], [8.648, 5.645, 19.435], [7.125, 7.312, 22.119], [3.365, 2.127, 19.517], [0.754, 5.562, 21.828], [7.318, 2.663, 12.876], [7.367, 7.351, 19.97], [2.147, 7.219, 19.978], [8.685, 2.026, 19.483], [8.491, 3.82, 23.595], [3.286, 9.06, 21.633], [0.753, 2.063, 21.828], [1.775, 2.288, 18.163], [5.336, 7.167, 16.554], [3.242, 4.772, 15.42], [9.831, 3.793, 19.094], [6.131, 0.482, 18.097], [7.188, 2.188, 18.164], [9.786, 9.062, 23.224], [3.173, 5.447, 19.531], [0.435, 7.31, 23.645], [0.43, 0.314, 23.647], [4.536, 2.063, 23.224], [4.267, 5.111, 17.864], [0.434, 3.81, 23.646], [7.459, 3.889, 19.966], [3.243, 7.313, 23.588], [3.332, 8.995, 19.583], [9.784, 2.063, 23.222], [7.126, 3.945, 14.602], [7.714, 7.579, 15.514], [8.771, 1.084, 12.336], [6.01, 9.061, 21.826], [8.533, 5.564, 21.637], [0.284, 7.389, 15.779], [9.125, 6.537, 15.768], [2.665, 7.178, 17.133], [1.449, 5.312, 18.233], [6.186, 7.362, 18.42], [2.144, 0.398, 19.98], [9.758, 2.162, 15.918], [-0.18, 1.192, 14.549], [3.933, 2.573, 15.501], [5.395, 1.058, 13.816], [6.947, 8.945, 18.093], [0.741, 3.735, 18.001], [8.788, 6.923, 12.034], [8.184, 2.566, 15.427], [4.666, 7.426, 19.289], [3.737, 6.046, 16.428], [7.57, 6.649, 10.811], [9.654, 1.46, 17.55], [3.139, 3.685, 11.6], [9.908, 7.25, 19.694], [1.461, 0.37, 16.349], [9.424, 6.177, 17.47], [3.43, 5.742, 12.42]]}, "notes_on_the_results": {"known_limit": "Where our DFT code holds a lanthanide's 4f shell in the core, it uses pslibrary's PAW files with an added f projector. That projector was set by agreement with VASP, so a repeat in VASP isn't wholly independent. "}, "run_times": ["melt and quench of 2 cells with the learned potential PET-MAD, 64 runs (167 atoms): 2,354 to 7,652 s each on 4 vCPUs (AMD EPYC, Intel Xeon).", "r²SCAN relaxation in our DFT code, 128 runs (167 atoms): 115 to 1,089 s each on 16 vCPUs (AMD EPYC, Intel Xeon).", "HSE06 single point in our DFT code, 4 runs (167 atoms): 449 to 905 s each on 16 vCPUs (AMD EPYC, Intel Xeon)."]}